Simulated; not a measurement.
{"formula": "Li4TiF7", "space_group": "Imm2", "property": "magnetic ground state among collinear orders", "method": {"name": "r²SCAN+U (U = 1.4 eV on Ti)", "program": "dft", "known_error": "On oxides and halides with a U in our tests, it told rightly whether a magnet has a net moment or is an antiferromagnet in 158 of 184, missed measured ordered moments by 0.3 μB on average, and gave an order to 10 of 11 that really have none. Its competing phases and elements may have used any of our builds. Put on one zero, their energies agreed within 0.13 meV per atom in nine of ten, but about one magnetic run in fifty ended in another state."}, "notes": ["The moments are spins alone, and a site's is that within a sphere whose radius is about 0.4 of its atom's shortest bond.", "In our tests on five chlorides and bromides, the gap in r²SCAN with a U was up to 1.5 eV too narrow. We have tested no fluoride, whose gap may be several eV too narrow.", "A U can give moments to a compound with one d electron that really has none, as it does the metal SrVO₃, and VO₂, whose ions really pair.", "With a U, an order of the d orbitals can distort a crystal far more than it really does."], "caution": "Some of these results are doubtful; see the notes after them.", "values": {"magnetic_order": "ferromagnetic", "kind_of_order_is_decided_in_this_method": false, "net_moment_μB_per_formula_unit": 1.0, "magnetisation_T": 0.081, "site_moments_μB": {"Ti": 0.74}}, "structure": {"cell": {"a": 5.836, "b": 5.923, "c": 8.374}, "sites": [["Li", "4c", 0.2524, 0, 0], ["Li", "4d", 0, 0.2493, 0.2532], ["Ti", "2a", 0, 0, 0.6275], ["F", "2a", 0, 0, 0.3859], ["F", "2a", 0, 0, 0.8686], ["F", "2b", 0, 0.5, 0.3736], ["F", "8e", 0.2354, 0.2419, 0.627]], "relaxed_in": "r²SCAN+U (U = 1.4 eV on Ti)", "starting_structure": "a calculated one, made by putting other elements into a structure from the Materials Project or the Crystallography Open Database and relaxing it with the learned potential PET-OMat"}, "ground_state": {"method": "r²SCAN+U", "program": "dft", "energy_above_hull_meV_per_atom": 27}, "notes_on_the_results": {"notes": ["The lowest orders that were compared lie within 1 meV per magnetic atom of each other, so in this method the crystal would order only below about 10 K, if at all, unless other pairs of spins couple more strongly.", "The crystal's relaxation began in space group F-43m with 12 atoms in the primitive cell, and didn't keep that symmetry.", "The magnetic order is undecided, since the lowest states are too close to rank with confidence. One of them has opposed spins and no net moment, and the values are for another.", "This is the lowest state found from six collinear starts. With the full k-points, and relaxed only where that promised a gain, the best other state, in which the share of Ti–Ti pairs that are opposed is none at 5.84 Å, half at 5.90 Å and all at 5.92 Å, lies within 0.1 meV per Ti of it. The gap depends on the order: in r²SCAN+U and on the same k-points, another state, with opposed spins and no net moment, has a gap that is 0.06 eV wider.", "The electrons with a U may settle in several states, and this is the lowest that a search found in this cell. The orbitals with a U have less symmetry than the starting structure, and the atoms were free to follow. A run that starts from free atoms' orbitals, with high parallel spins, ends instead in a metal. That lies 57 meV per atom above the lowest state that a search of the orbitals finds, with both on a starting guess that a learned potential had relaxed and DFT hadn't."]}}